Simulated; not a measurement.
{"formula": "CaMgTe2", "space_group": "R-3m", "property": "electric field gradients and quadrupole couplings", "method": {"name": "r²SCAN+rVV10", "program": "dft", "known_error": "In our tests on 74 crystals, 83 quadrupole couplings of various elements lay typically 10% from the measured ones, and within 25% four times in five, though small ones can be far off."}, "notes": ["The gradients are for atoms at rest. Vzz is the tensor's principal value of largest size. A coupling is the size of eQVzz/h, for the isotope's tabulated quadrupole moment Q (Stone, IAEA, INDC(NDS)-0833, 2021).", "Spin–orbit coupling is left out, which can move the gradients at and beside Te. In our tests it moved some heavy elements' by next to nothing, and Bi's in Bi₂Se₃ by over half.", "The remaining notes are on the crystal's structure and ground state.", "The gap in r²SCAN+rVV10 is typically 20 to 30% too narrow, by our tests.", "With spin–orbit coupling a gap in r²SCAN+rVV10 is usually too narrow, so it needn't be nearer the real one than the gap without."], "structure": {"cell": {"a": 4.335, "c": 21.322}, "sites": [["Ca", "3a", 0, 0, 0], ["Mg", "3b", 0, 0, 0.5], ["Te", "6c", 0, 0, 0.2436]], "relaxed_in": "r²SCAN+rVV10", "starting_structure": "a calculated one from the Alexandria database"}, "values": {"sites": {"Ca": {"Vzz_1e21_V_per_m2": -0.163, "asymmetry": 0.0, "isotope": "43Ca", "quadrupole_coupling_size_MHz": 0.16, "highest_NQR_line_MHz": 0.034}, "Mg": {"Vzz_1e21_V_per_m2": 0.117, "asymmetry": 0.0, "Vzz_axis": "along c", "isotope": "25Mg", "quadrupole_coupling_size_MHz": 0.564, "highest_NQR_line_MHz": 0.169}, "Te": {"Vzz_1e21_V_per_m2": -1.28, "asymmetry": 0.0}}}, "ground_state": {"method": "r²SCAN+rVV10", "program": "dft", "energy_above_hull_meV_per_atom": 34, "magnetic_order": "none"}, "run_times": {"this_property": ["r²SCAN+rVV10 single point with electric field gradients (4 atoms, 392 k-points): 6 s on 4 vCPUs (AMD EPYC)."]}}